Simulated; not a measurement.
{"formula": "CdAs2", "space_group": "I4_122", "property": "point defect", "of": {"defect": "Sn on As's site"}, "method": {"name": "HSE06 supercell at one k-point, with the atoms held where r²SCAN+rVV10 left them after a search in PBEsol, and corrected for its size", "program": "VASP 6.6.1, with our DFT code for the band gap and the permittivities, and pydefect 0.10.1 for the correction", "known_error": "Only two deep acceptors' levels were checked, which were 0.06 and 0.13 eV deeper than measured."}, "notes": ["Charges from +1 to −1 were calculated, in a supercell of 48 atoms whose images lie 11.3 Å apart. There, at one mean-value k-point, away from Γ, VASP relaxed eight defect structures with PBEsol, and then, with r²SCAN+rVV10, the best at each charge that the defect held. A relaxation stops, often at its first step in the second functional, once it is predicted to gain under 4 meV more in the first or 8 meV in the second, and that gain is counted. One that runs out of steps may have up to 50 meV left. The size correction (after Kumagai and Oba) uses a static permittivity of 17.2 to 18.6 by axis.", "Only the nearest neighbours are listed, so longer bonds may be left out."], "caution": "Some of these results are doubtful; see the notes after them.", "structure": {"cell": {"a": 7.981, "c": 4.691}, "sites": [["Cd", "4a", 0, 0, 0], ["As", "8f", 0.4396, 0.25, 0.125]], "relaxed_in": "r²SCAN+rVV10", "starting_structure": "a calculated one from the Materials Project"}, "values": {"host_band_gap_eV": 0.93, "stable_charges": [0, -1], "further_charges_may_be_stable": true, "transition_levels": [{"charges": "0/-1", "above_valence_band_eV": null, "below_conduction_band_eV": null}]}, "ground_state": {"method": "r²SCAN+rVV10", "program": "our DFT code", "energy_above_hull_meV_per_atom": 0, "magnetic_order": "none"}, "notes_on_the_results": {"notes": ["VASP then ran HSE06 on three of the defect's structures and on the perfect cell, with the atoms held. Those are the states that were stable in r²SCAN or might become so, and the hybrid hasn't tested any other charge. The valence-band top is the perfect cell's highest level, moved by r²SCAN's step from its k-point to the true top, and the gap of 0.9 eV is HSE06's by our DFT code.", "A carrier is widely spread in the hybrid. In so small a cell its exchange with itself and the size correction then make its level too deep, so that isn't settled. In our tests such acceptors came out 0.15 to 0.35 eV deeper than measured.", "A charge of +1 isn't counted, since its last carriers are probably the band's own, which only so small a cell holds near the defect.", "As the Fermi level rises through the gap, the defect's charge seems to go from +1 to 0, then −1. (+1/0) isn't settled, and came out 0.27 eV above the valence-band top and 0.66 eV below the conduction-band bottom. (0/−1) isn't settled, and came out 0.43 eV above the valence-band top and 0.50 eV below the conduction-band bottom.", "Counting from the valence-band top, the study from r²SCAN+rVV10's energies, in the same gap, has (0/−1) at 0.24 eV.", "At a charge of −1, it has 2 As at 2.65 Å and 2 Cd at 2.74 Å, where As had 2 As at 2.44 Å and 2 Cd at 2.70 Å. At a charge of 0, with one unpaired electron and 34% of the atoms' spin on one Sn, it has 2 As at 2.65 Å and 2 Cd at 2.85 Å, where As had 2 As at 2.44 Å and 2 Cd at 2.70 Å. At a charge of +1, it has 2 As at 2.65 Å and 2 Cd at 2.95 to 3.19 Å, where As had 2 As at 2.44 Å and 2 Cd at 2.70 Å.", "At a charge of +1 and 0 a carrier has a wide orbital, which in so small a cell gains up to 0.11 eV too much by exchange with itself, so it may be bound that much less.", "The remaining notes are on the crystal's structure and ground state.", "At its size, the gap in r²SCAN+rVV10 is typically 20 to 40% too narrow, by our tests, and can be under half the real one."]}, "run_times": {"this_property": ["Our DFT code, r²SCAN single point, 2 runs (6 atoms): 3 s (81 k-points) and 14 s (256 k-points) on 4 vCPUs (AMD EPYC).", "Our DFT code, r²SCAN single point with band energies, 3 runs (6 atoms): from 12 s (160 k-points, bands at 6 k-points) to 20 s (160 k-points, bands at 84 k-points) on 4 vCPUs (AMD EPYC), summing to 46 s.", "Our DFT code, HSE06 single point with band energies (6 atoms, 6×6×6 k-mesh, bands at 3 k-points): 85 s on 16 vCPUs (AMD EPYC).", "Our DFT code, r²SCAN DFPT Γ-point phonons, permittivity and Born charges with their ground state (6 atoms, 160 k-points, 1,215-point k-mesh for the density and further k-points of its own for the field's response): 59 s on 16 vCPUs (AMD EPYC).", "pydefect, finite-size charge corrections, 9 runs: 2 s each on 4 vCPUs (Intel Xeon), summing to 18 s.", "Its runs, timed or not, include those on the perfect crystal, and the semilocal search for the defect's structures."]}}